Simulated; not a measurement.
{"formula": "YNiRuSi2", "space_group": "I-4m2", "property": "plasma frequency and Fermi velocity", "method": {"name": "r²SCAN", "program": "The DFT code and BoltzTraP2 26.3.1", "known_error": "In our tests on 28 metals, its plasma frequencies missed the measured ones by 13% in the median and were mostly too high, most of all in the magnets Fe and FeSn, at 1.7 and 2.6 times the measured."}, "notes": ["BoltzTraP2 interpolated the bands from 625 irreducible k-points. The sums over the Fermi surface are at 300 K, without spin–orbit coupling. The plasma frequency is Drude's, unscreened. All electrons are taken to have one mean free path λ, which isn't calculated. Correlations that make electrons heavier are left out."], "structure": {"cell": {"a": 3.951, "c": 9.973}, "sites": [["Y", "2a", 0, 0, 0], ["Ni", "2c", 0, 0.5, 0.25], ["Ru", "2d", 0, 0.5, 0.75], ["Si", "4e", 0, 0, 0.3756]], "relaxed_in": "r²SCAN", "starting_structure": "a calculated one, made by putting other elements into a structure from the Materials Project or the Crystallography Open Database and relaxing it with the learned potential PET-OMat"}, "values": {"plasma_frequency_eV": 4.15, "rms_fermi_velocity_1e5_m_per_s": 4.69, "resistivity_times_mean_free_path_1e-16_ohm_m2": 14.9, "lowest_plasma_frequency_eV": 3.67, "highest_plasma_frequency_eV": 4.96, "resistivity_times_mean_free_path_along_best_axis_1e-16_ohm_m2": 11.8, "resistivity_times_mean_free_path_along_worst_axis_1e-16_ohm_m2": 17.0}, "ground_state": {"method": "r²SCAN", "program": "dft", "energy_above_hull_meV_per_atom": 15, "magnetic_order": "none"}, "notes_on_the_results": {"notes": ["The plasma frequency is 3.67 eV in the ab plane and 4.96 along c, with a root mean square of 4.15. On their own k-mesh, these sums have 0.47 states per eV and atom at the Fermi level.", "The resistivity times λ is 17.0 × 10⁻¹⁶ Ω m² in the ab plane and 11.8 along c, with a harmonic mean of 14.9."]}, "run_times": {"this_property": ["r²SCAN single point with band energies, 4 runs (5 atoms, 576 k-points): from 13 s (bands at 100 k-points) to 24 s (bands at 320 k-points) on 4 vCPUs (AMD EPYC), summing to 69 s.", "r²SCAN single point with band energies (5 atoms, 576 k-points, bands at 625 k-points): 10 s on 16 vCPUs (AMD EPYC).", "BoltzTraP2, band interpolation and Boltzmann transport, 3 runs (5 atoms, 3 bands): from 5 s (100 irreducible k-points) to 6 s (625 irreducible k-points) on 4 vCPUs (AMD EPYC), summing to 16 s.", "Together these used 8.3 vCPU-minutes."]}}